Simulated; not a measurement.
{"formula": "Ba2GdPaO6", "space_group": "Fm-3m", "property": "refractive index and optical absorption", "method": {"name": "r²SCAN by independent particles, moved to HSE06's gap, without excitons, local fields, phonons or spin–orbit coupling", "program": "dft", "known_error": "We have no test on magnets, and in our tests on 54 other crystals with direct gaps over 1.2 eV, it missed the refractive index measured below the gap by 3% on average."}, "notes": ["Spin–orbit coupling, which is left out, narrows the band gap by an estimated 0.24 eV, and may move the onsets by as much.", "The onsets share the error of HSE06's gap. In our three tests on gaps that end in an empty f level, HSE06 without spin–orbit coupling lay 0 to 1.1 eV above the measured optical gap.", "The remaining notes are on the crystal's structure and ground state.", "Few compounds of Pa have been made, so a missing competing phase is likelier than usual.", "The gap in r²SCAN is typically 20 to 30% too narrow, by our tests.", "With spin–orbit coupling a gap in r²SCAN is usually too narrow, so it needn't be nearer the real one than the gap without.", "r²SCAN can choose the wrong magnetic order, or give one to a crystal that really has none."], "caution": "The crystal's structure or ground state is in some doubt; see the notes after the results.", "structure": {"cell": {"a": 8.862}, "sites": [["Ba", "8c", 0.25, 0.25, 0.25], ["Gd", "4a", 0, 0, 0], ["Pa", "4b", 0.5, 0.5, 0.5], ["O", "24e", 0.2556, 0, 0]], "relaxed_in": "r²SCAN", "starting_structure": "a calculated one from the Materials Project"}, "values": {"refractive_index_at_long_wavelengths": 1.93, "electronic_permittivity": 3.72, "refractive_index_at_589_nm": 1.96, "abbe_number": 45, "onset_of_direct_absorption_at_1_per_μm_eV": 6.08, "onset_above_band_gap_eV": 0.82, "onset_of_direct_absorption_at_10_per_μm_eV": 6.65, "direct_absorption_at_589_nm_per_μm": 0, "efficiency_of_an_ideal_solar_cell_0.5_μm_thick_by_direct_absorption_percent": 0.0}, "ground_state": {"method": "r²SCAN", "program": "dft", "energy_above_hull_meV_per_atom": 44, "magnetic_order": "ferromagnetic", "kind_of_order_is_decided_in_this_method": false}, "notes_on_the_results": {"notes": ["Every transition is moved up by 1.75 eV, which makes the least direct gap 5.35 eV, as in HSE06. The band gap in HSE06 is 5.26 eV, and without phonons nothing is absorbed between the two.", "The transition across r²SCAN's least direct gap, at X, is forbidden or nearly so: its Kane energy 2|p|²/m is under 0.01 eV. The first transition at that point whose mean Kane energy is 1 eV or more lies 1.54 eV higher.", "Direct absorption that is under 1 per μm, but can still matter in a thick piece, begins at the least direct gap of 5.35 eV.", "Up to 12 eV, the mean ε₂, smoothed by 0.1 eV, has a peak of 6.9 at 8.9 eV.", "In a magnet one shift for all transitions is crude, and those within an ion's own shell, which colour many such crystals, are missing. If p, d or f levels of Pa form a band edge, spin–orbit coupling mixes them, which can brighten a weak or forbidden transition, though not one that parity forbids. r²SCAN misplaces the f levels of Gd and Pa, so the transitions from or to them are unreliable.", "The remaining notes are on the crystal's structure and ground state.", "The crystal lies 44 meV per atom above another structure of this formula, one built by analogy with a form of Ba₂NdTaO₆, in space group C2/m.", "The magnetic order is undecided, since the lowest states are too close to rank with confidence.", "The gap depends on the order: in r²SCAN and on the same k-points, another state, with opposed spins and no net moment, has a gap that is 0.06 eV wider."]}, "run_times": {"this_property": ["HSE06 single point with band energies, 2 runs (10 atoms, 3×3×3 k-mesh, spin-polarised): 23 s (bands at 1 k-point) and 36 s (bands at 4 k-points) on 16 vCPUs.", "r²SCAN single point with independent-particle optics, 2 runs (10 atoms, 6×6×6 k-mesh, spin-polarised): 48 s (1 k-point for the optics, 54 empty bands) and 5.2 min (70 empty bands, k·p interpolation between the k-points) on 4 vCPUs (Intel Xeon).", "Together these used 40 vCPU-minutes."]}}